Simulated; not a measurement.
{"material": "amorphous Hf₅₀Lu₅₀ oxide", "nominal_atomic_percent": {"Hf": 18.18, "Lu": 18.18, "O": 63.64}, "how_its_cells_were_made": "The learned potential PET-MAD-S 1.6 cooled 6 melts of about 99 atoms (starting temperature 4300 to 4500 K) at 98 to 290 K/ps, with its pressure corrected to DFT's, to 45% of their starting temperature, and then to 300 K in a few ps. VASP, in r²SCAN+rVV10 without spin, then relaxed each glass's atoms and volume at 0 K. Springs kept the hot anions from pairing. So fast a quench leaves more disorder than a real glass has, and the composition may really crystallise or unmix.", "cell": "Number 5 of 6. One cell's values scatter about the glass's.", "atoms_in_the_cell": {"Hf": 18, "Lu": 18, "O": 63}, "structure": {"method": "A learned potential's quench, last relaxed in r²SCAN+rVV10 by our DFT code.", "cubic_cell_side_angstrom": 10.981, "positions_angstrom": {"Hf": [[8.14, 2.18, 1.98], [1.06, 4.68, 3.83], [10.06, 8.99, 0.84], [5.91, 2.63, 7.86], [3.82, 2.96, 4.91], [8.13, 8.04, 7.03], [5.61, 10.43, 9.01], [2.05, 10.34, 1.06], [8.9, 0.28, 7.26], [10.93, 9.37, 8.73], [8.83, 2.42, 5.08], [7.06, 9.84, 1.33], [0.86, 2.91, 6.73], [2.45, 9.88, 5.96], [3.78, 7.72, 3.68], [2.29, 2.8, 1.56], [2.96, 1.15, 8.37], [5.45, 5.0, 1.78]], "Lu": [[2.1, 6.58, 1.18], [2.95, 7.95, 9.31], [6.56, 4.75, 4.82], [10.56, 5.79, 9.3], [4.59, 10.92, 3.07], [7.3, 7.26, 10.22], [8.07, 3.82, 10.4], [1.93, 6.19, 6.82], [7.28, 7.8, 3.86], [10.02, 10.66, 3.72], [9.75, 5.49, 6.01], [5.04, 7.67, 6.72], [6.17, 10.96, 5.8], [9.13, 5.9, 1.86], [5.08, 1.86, 0.21], [0.28, 7.87, 3.9], [10.61, 1.8, 10.17], [4.33, 4.92, 9.58]], "O": [[2.89, 7.92, 5.76], [8.89, 10.53, 1.68], [4.97, 1.39, 4.53], [10.33, 5.77, 3.65], [0.47, 9.82, 2.2], [7.42, 1.7, 6.84], [2.63, 8.58, 0.29], [2.53, 1.71, 6.29], [6.44, 4.13, 8.97], [6.48, 3.34, 1.02], [2.18, 2.81, 3.53], [6.27, 0.7, 1.69], [1.13, 1.46, 0.69], [1.28, 4.55, 1.79], [2.04, 6.57, 3.52], [1.8, 10.27, 7.86], [0.34, 6.93, 5.73], [8.4, 0.23, 5.14], [9.66, 1.73, 3.29], [6.74, 8.86, 5.68], [2.51, 5.95, 10.23], [5.17, 3.69, 6.24], [5.26, 6.81, 4.7], [5.93, 9.19, 2.84], [8.1, 8.02, 1.27], [7.97, 6.64, 5.52], [6.31, 9.32, 10.55], [3.85, 6.34, 7.97], [7.06, 5.79, 2.8], [8.81, 5.85, 10.65], [4.33, 9.14, 8.09], [3.06, 9.41, 2.72], [8.18, 4.05, 6.02], [9.99, 0.24, 8.88], [3.8, 0.22, 9.99], [2.26, 4.39, 5.58], [3.88, 3.71, 0.66], [9.0, 3.89, 1.54], [0.52, 9.97, 10.62], [0.86, 9.89, 4.87], [9.28, 8.61, 3.69], [0.45, 4.76, 7.52], [7.36, 2.94, 3.8], [7.22, 10.16, 7.79], [10.94, 7.25, 1.36], [1.02, 7.59, 8.52], [4.83, 0.72, 7.4], [1.25, 2.14, 8.6], [6.29, 1.32, 9.51], [3.45, 0.99, 1.61], [9.48, 8.5, 9.89], [10.27, 1.64, 6.53], [4.03, 2.84, 8.89], [10.72, 3.63, 5.06], [5.73, 5.95, 10.92], [10.03, 3.72, 9.56], [9.72, 9.38, 7.05], [6.65, 7.46, 8.19], [4.74, 4.15, 3.53], [8.67, 1.8, 0.07], [4.14, 6.61, 2.06], [4.27, 9.92, 5.06], [9.28, 6.57, 7.85]]}}, "density": {"method": "The volume that VASP's r²SCAN+rVV10 gave after the learned potential's quench.", "known_error": "It was 4% from the measured density (root mean square) in 45 oxide glasses and dense films.", "g_per_cm3": 9.24}, "thermal_conductivity": {"method": "Calculated by the harmonic theory of Allen and Feldman, in r²SCAN+rVV10 without spin, by our plane-wave PAW DFT code. That relaxed the cell's atoms again at its volume, to 0.003 eV/Å, and found its force constants by perturbation theory, at 500 eV and Γ. They were interpolated to 4×4×4 wavevectors, with the long-ranged forces of the Born charges. A mode's diffusivity sums its couplings to the others by the heat flux, and we gave that sum's delta function a Gaussian's standard deviation of 1.1 meV, which is four spacings of the lower half of the modes. The modes have Bose–Einstein statistics, and the structure is frozen at every temperature. Anharmonicity, the long free paths of sound waves, any electrons' heat and a film's interfaces are left out.", "known_error": "It usually reads low, and it failed its check on films. For about 55 bulk oxide glasses at room temperature, it gave a median 0.8 of the measured value, and 0.65 to 1.1 for eight in ten. About a quarter of those were measured as diffusivities, which we multiplied by our own heat capacities. For 19 oxide and nitride films the median was 0.8 too, but that range was 0.5 to 1.6, and it predicted the changes between one laboratory's films no better than assuming none. In–Zn and In–Ga–Zn oxides read 0.45 to 0.75, and no oxide of Hf or Zr could be checked. Other temperatures are nearly unchecked, and the cold values can be much lower still, as Si₃N₄'s was at 100 K.", "at_300_k_w_per_m_k": 0.754, "along_x_y_and_z_at_300_k_w_per_m_k": [0.733, 0.776, 0.755], "by_temperature_w_per_m_k": {"100 K": 0.396, "150 K": 0.531, "200 K": 0.632, "250 K": 0.704, "300 K": 0.754, "400 K": 0.816, "500 K": 0.85, "600 K": 0.87}}, "dielectric_response": {"method": "Perturbation theory in r²SCAN+rVV10 by our DFT code, on a shifted 2×2×2 mesh, with the ions' part from the harmonic modes at Γ. One soft mode can dominate that part in a cell.", "known_error": "These weren't themselves checked against measurements. In 356 oxide cells both constants were a median 2% above those of a method in VASP, whose static constant erred by about 25% against measured oxides. That one was 1.6 to 1.8 times too high for five of nine films with much La or Zr, and only 0.4 to 0.6 of the four highest measured constants, those of Nb₂O₅, SrTa₂O₆, LaLuO₃ and a bismuth borate.", "electronic_dielectric_constant": 4.07, "static_dielectric_constant": 17.1, "mean_born_charges_e": {"Hf": 4.81, "Lu": 3.7, "O": -2.43}}, "notes_on_the_results": {"remarks": ["1 of the 6 melts showed Bragg peaks at first, and ended amorphous only when cooled again, faster."]}, "run_times": ["r²SCAN+rVV10 relaxation, perturbation theory with a field and Allen–Feldman sums in our DFT code (99 atoms): 910 s on 16 vCPUs (AMD EPYC)."]}